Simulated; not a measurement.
{"formula": "KCrP2Se4S3", "space_group": "C2", "property": "band gap", "method": {"name": "HSE06, without phonons or spin–orbit coupling", "program": "dft", "known_error": "In our tests on 44 magnetic insulators of 3d metals, HSE06 missed the measured gap, mostly an edge of absorption, by 0.7 eV on average, and was usually too wide."}, "notes": ["Whether the gap is direct is judged in the zone of the magnetic cell, which is twice as large as the crystal's primitive cell and folds its bands.", "HSE06 can open a false gap in a magnetic chalcogenide, pnictide or intermetallic compound of V, Cr, Fe, Co or Ni that is really a metal, or make a real gap far too wide: in one of our tests three times the measured one.", "Excitations within a partly filled d shell can absorb light far below this gap.", "The remaining notes are on the crystal's structure and ground state.", "r²SCAN+rVV10 can choose the wrong magnetic order, or give one to a crystal that really has none."], "caution": "The crystal's structure or ground state is in some doubt; see the notes after the results.", "structure": {"cell": {"a": 8.712, "b": 9.998, "c": 6.431, "beta": 100.06}, "sites": [["K", "2a", 0, 0, 0], ["Cr", "2b", 0, 0.4725, 0.5], ["P", "4c", 0.2032, 0.8225, 0.5773], ["Se", "4c", 0.1521, 0.6453, 0.7495], ["Se", "4c", 0.1864, 0.2985, 0.6995], ["S", "2b", 0, 0.947, 0.5], ["S", "4c", 0.1576, 0.4499, 0.2303]], "relaxed_in": "r²SCAN+rVV10", "starting_structure": "a calculated one from the Open Quantum Materials Database"}, "values": {"band_gap_eV": 2.62, "gap_type": "indirect", "least_direct_gap_eV": 2.66}, "ground_state": {"method": "r²SCAN+rVV10", "program": "dft", "energy_above_hull_meV_per_atom": 4, "band_gap_eV": 1.91, "magnetic_order": "antiferromagnetic"}, "notes_on_the_results": {"notes": ["The remaining notes are on the crystal's structure and ground state.", "The crystal's relaxation moved far from the starting structure."]}, "run_times": {"this_property": ["HSE06 single point with band energies (22 atoms, 20 k-points, bands at 7 k-points, spin-polarised): 75 s on 32 vCPUs (Intel Xeon)."]}}